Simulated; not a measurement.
{"step": "Al(CH3CH(CH2)CH3)2* → Al(CH3CH(CH2)CH3)* + CH3CH(CH2)CH3*", "abbreviations": {"CH3CH(CH2)CH3": "isobutyl, C4H9"}, "face": "D0₂₃-ZrAl₃(110)", "about": "Part of a network of reactions for the thermal atomic layer deposition of ZrAl3 on itself. The slab was cut from the crystal at rev-vdW-DF2's lattice (a = 4.007, c = 17.296 Å), and is 8.6 Å thick, with its lowest 57% of atoms held and Al outermost. In rev-vdW-DF2 it had the lowest surface energy of 26 endings of 5 low-index faces that aren't polar, each in its smallest cell, at chemical potentials midway between those of the film's equilibria with its two neighbouring solids. In rev-vdW-DF2's tests of this slab with Cl, CO and an adatom, a finer k-mesh than the energies' moved an energy of adsorption by up to 0.03 eV (1.9%), a wider cell (where the site was the same) by 0.01 eV (0.7%), and more held layers by 0.05 eV (3.6%), where the percentages are of those energies' mean size. The film is taken to be this form of the crystal, though it may grow in another, or be amorphous.", "method": "Plane-wave PAW DFT in our DFT code. rev-vdW-DF2 made the structures and vibrations, from starts that learned potentials proposed, and r²SCAN+rVV10, optB88-vdW and RPBE are single points on those structures. optB88-vdW is close kin to rev-vdW-DF2, so their agreement shows little, and RPBE has no dispersion, so it binds large fragments too weakly. A star marks what is adsorbed. Each fragment is alone in its cell on a clean face, where a film that grows is crowded and rough. Energies are electronic, with no zero-point energy unless they say so. The slab is Al66Zr18, with its lowest 48 atoms held, in a cell of 1.47 nm² by 27.5 Å, with a dipole correction. Its k-mesh is 2×2 shifted for structures and 3×3 shifted for energies, which are extrapolated from a Gaussian smearing of 0.2 eV. Each energy had a search for lower electronic states. rev-vdW-DF2's also tested for a magnet, and the other methods have spin only where it found one. Wavenumbers are with the slab held still, so by the reduced mass the stretch of a bond to one of its atoms is too low, by up to about half where that atom is much the lighter. Reactants and products are each at their lowest found, and apart, from runs that aren't among those timed here. Atoms count as bonded within 1.22 times the sum of their covalent radii plus 0.1 Å, and hollows of different stacking aren't told apart.", "search": "The learned potential PET-MAD began 18 scans and 40 guesses with the bonds half made, and refined the lowest, which it also tried at 24 other places. Another learned potential climbed from 32 copies of the lowest tops. DFT tried 4 of the lowest paths, and a lower one may exist. Moves between sites and conformers are taken to be faster than the step. One calculator jumped between all these structures, which is the likely cause of any warning on its trajectory's energy.", "known_errors": ["Against 15 barriers of small molecules on Ru, Rh, Ir and NiAl, derived from measurements (three are those of functionals that match molecular beams, one of them RPBE), the mean absolute error was 0.41 eV (46% of the mean size) in rev-vdW-DF2, 0.50 (55%) in r²SCAN+rVV10, 0.35 (39%) in optB88-vdW and 0.16 (18%) in RPBE. On average rev-vdW-DF2 put the 7 from the gas 0.56 eV (77%) too low, the 5 splittings on the surface 0.29 eV (31%) too low and the 3 recombinations 0.28 eV (22%) too high. In rev-vdW-DF2, 29 differences between them of over 0.2 eV (0.87 on average) were 58% off, and 86% had the right sign. So rev-vdW-DF2 missed our pass mark (0.2 eV and 25%, with differences under 50% off and 85% right in sign). RPBE met it. Trends between faces are barely tested. No measured case had a halogen, a precursor or a large ligand, or was on Mo or a silicide.", "In all 26 whole reactions that were checked against tabulated enthalpies (of metal halides, carbonyls and RuO₄), all four methods put the way from the gaseous precursor to the film too far uphill, by a mean 1.6 to 1.9 eV a molecule (47% to 57% of the mean size). Their spread doesn't show this error, and how it's shared among the steps is unknown.", "A random 162 steps were searched again on PET-MAD alone, about three times as hard and from another seed. In rev-vdW-DF2 its top was over 0.1 eV lower (about 14% of a typical barrier) in 24, and that much higher in 11. Only 10 of the lower ones were converged saddles that lead to the products, and those were at most 0.5 eV lower.", "As a test of the program alone, VASP made r²SCAN+rVV10 single points on the same structures for 1099 steps of smaller fragments without spin. Its barriers differed from our DFT code's by a mean 0.004 eV (0.6% of their mean size), and by at most 0.03."], "outcome": "On the lowest proposed path DFT found no saddle, and its start relaxed straight to the products. The top is no stationary point: DFT relaxed it with its reacting coordinates held where PET-MAD's path was highest, and with springs on any other bond within the adsorbate that was about to part.", "top_above_the_reactants_eV": {"rev-vdW-DF2": -0.07, "r²SCAN+rVV10": -0.05, "optB88-vdW": -0.08}, "reaction_energy_eV": {"rev-vdW-DF2": -0.08, "r²SCAN+rVV10": -0.03, "optB88-vdW": -0.08, "RPBE": -0.32, "range": "0.29 eV, 227% of their mean size (0.05 eV without RPBE)", "signs": "too near zero to tell"}, "rates": {"about": "By transition-state theory, at kT/h over the highest in free energy of the top and the two sides, with no tunnelling, diffusion or count of equivalent paths. Where two fragments meet, a constant is per site, and is to be multiplied by both coverages. The adsorbate's atoms vibrate harmonically on a rigid slab, with imaginary modes and those under 50 cm⁻¹ raised to that, which understates the entropy of what is loosely bound.", "°C": [200, 300, 400], "forward": "In every method its free energy only falls, so it's at the theory's ceiling of kT/h, about 1e13 per s.", "backward": {"rev-vdW-DF2_zero_point_change_to_the_top_eV": -0.01, "rev-vdW-DF2_prefactor_over_the_top_at_300_°C_per_s": "1.1e+12", "log10_rate_constant_per_s": {"rev-vdW-DF2": [11.4, 11.6, 11.8], "r²SCAN+rVV10": [11.9, 12.1, 12.2], "optB88-vdW": [11.4, 11.6, 11.8], "RPBE": [8.8, 9.4, 9.9], "range": [3.1, 2.7, 2.3], "range_without_RPBE": [0.5, 0.5, 0.4]}}}, "in_rev-vdW-DF2": {"apart": {"Al(CH3CH(CH2)CH3)2*": "Al to 3 Al and 1 Zr; C to 1 Al", "Al(CH3CH(CH2)CH3)*": "Al to 4 Al and 1 Zr", "CH3CH(CH2)CH3*": "C to 1 Al"}, "along_the_path": {"top": {"eV_against_the_top_on_the_structures_mesh": 0.0, "parting_Al1–C15_Å": 2.75, "bonded": "Al to 4 Al and 1 Zr; C to 1 Al"}, "after": {"eV_against_the_top_on_the_structures_mesh": -0.12, "parting_Al1–C15_Å": 3.54, "bonded": "Al to 3 Al and 1 Zr; C to 1 Al"}}, "at_the_top": {"bonds_to_the_slab_Å": {"Al1–Zr(s)": [2.72], "Al1–Al(s)": [2.74, 2.9, 3.09, 3.13], "C15–Al(s)": [2.08]}, "own_bonds_Å": {"Al1–C2": 1.99, "C2–C5": 1.54, "C5–C7": 1.53, "C5–C11": 1.53, "C15–C18": 1.54, "C18–C20": 1.53, "C18–C24": 1.53}, "bader_charge_e": -0.77, "bader_charges_e": {"Al1": 0.75, "C2": -0.67, "C5": 0.08, "C7": 0.02, "C11": 0.03, "C15": -0.69, "C18": 0.08, "C20": 0.0, "C24": 0.02}, "work_function_eV": {"clean": 4.21, "with_it": 3.88}, "d_band_centre_of_the_bonded_atoms_when_clean_eV": 1.24, "largest_move_of_a_slab_atom_Å": 0.22, "wavenumbers_cm-1": "12i 36 42 49 51 66 82 96 113 134 144 179 208 233 234 236 269 282 346 365 370 392 426 523 578 601 646 800 803 887 890 923 932 937 938 977 992 1039 1041 1133 1143 1149 1157 1172 1176 1273 1274 1283 1285 1341 1344 1360 1362 1383 1385 1419 1425 1432 1435 1443 1444 1446 1448 2690 2728 2881 2891 2902 2905 2907 2925 2925 2952 2962 2971 2985 2989 2992 2996 2997 3001", "structure_Å": "Al1 0.00 0.00 1.24; C2 -0.95 -0.07 2.99; H3 -1.21 -1.14 3.09; H4 -0.32 0.18 3.85; C5 -2.24 0.78 3.02; H6 -2.72 0.74 2.01; C7 -1.93 2.25 3.30; H8 -2.83 2.87 3.25; H9 -1.20 2.66 2.57; H10 -1.48 2.36 4.30; C11 -3.28 0.23 4.00; H12 -3.54 -0.81 3.75; H13 -4.20 0.83 3.98; H14 -2.88 0.24 5.03; C15 2.51 -0.39 2.28; H16 3.17 -1.27 2.42; H17 1.62 -0.66 2.88; C18 3.18 0.84 2.92; H19 4.07 1.11 2.30; C20 2.26 2.06 2.95; H21 2.78 2.95 3.33; H22 1.89 2.31 1.94; H23 1.39 1.88 3.60; C24 3.70 0.53 4.33; H25 4.22 1.40 4.76; H26 2.87 0.27 5.00; H27 4.40 -0.32 4.31; Zr(s) -0.01 -0.02 -1.48; Al(s) 2.48 -0.52 0.21; Al(s) 0.50 -2.57 0.00; Al(s) -2.64 0.53 -0.35; Al(s) -0.60 2.60 -0.31"}}, "notes": ["In rev-vdW-DF2, r²SCAN+rVV10, optB88-vdW, RPBE the top lies below the reactants or the products, so the barrier is only the rise to the higher of those."], "run_times": ["a search for a fragment's poses with the learned potential PET-MAD (111 atoms): 872 s on 16 vCPUs (Intel Xeon).", "a search for a step's saddles with the learned potential PET-MAD (111 atoms): 2,085 s on 16 vCPUs (AMD EPYC).", "rev-vdW-DF2 search for a saddle and its ends in our DFT code, with the learned potential PET-MAD choosing the steps, 2 runs (111 atoms): 137 to 945 s each on 16 vCPUs (AMD EPYC).", "rev-vdW-DF2 relaxation of a slab in our DFT code (84 atoms): 34 s on 16 vCPUs (Intel Xeon).", "rev-vdW-DF2 single point on a slab in our DFT code, with a search for lower electronic states, 3 runs (84 to 111 atoms): 20 to 343 s each on 16 vCPUs (AMD EPYC, Intel Xeon).", "r²SCAN+rVV10 single point on a slab in our DFT code, with a search for lower electronic states, 2 runs (84 to 111 atoms): 112 to 201 s each on 16 vCPUs (AMD EPYC).", "optB88-vdW single point on a slab in our DFT code, with a search for lower electronic states, 2 runs (84 to 111 atoms): 71 to 153 s each on 16 vCPUs (AMD EPYC, Intel Xeon).", "RPBE single point on a slab in our DFT code, with a search for lower electronic states, 2 runs (84 to 111 atoms): 30 to 115 s each on 16 vCPUs (AMD EPYC, Intel Xeon).", "searches for saddles and their ends with a learned potential, and not DFT (111 atoms): 45 s on one shared H100.", "rev-vdW-DF2 force constants of an adsorbate by finite differences in our DFT code, 5 runs (111 atoms): 568 to 2,960 s each on 16 vCPUs (AMD EPYC, Intel Xeon)."]}